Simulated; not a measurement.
{"formula": "AgScTe2", "space_group": "P-3m1", "property": "Seebeck coefficient against doping and temperature", "of": {"carriers": "electrons"}, "method": {"name": "Boltzmann equation at a constant relaxation time, on r²SCAN's bands with spin–orbit coupling and without rVV10", "program": "The DFT code and BoltzTraP2 26.3.1", "known_error": "In our tests on 18 doped crystals with gaps under 1 eV in r²SCAN, it missed 76 measured coefficients by 24 μV/K in the median, and nine in ten by under 100."}, "notes": ["BoltzTraP2 interpolated the bands from 193 k-points that symmetry leaves distinct, and misses further points near the edges by about 2 meV.", "The undoped values hang on the gap, and the coefficient above all on the assumption that electrons and holes have the same relaxation time.", "Each mass is that of one parabolic band with as many electrons and the same conductivity or Seebeck coefficient. Those are of the electrons alone, and count the undoped crystal's own among them.", "The values without an axis are for grains of all orientations side by side.", "While one sign of carrier conducts, the coefficient depends on how the relaxation time changes with energy, and not on its length. The second set of values has scattering in proportion to the density of states, which in doped crystals missed measurements by more, nearly always falling short, and sometimes had the wrong sign.", "Doping only moves the Fermi level in the static crystal's bands, which is crude at 10²¹ per cm³. Phonon drag and polarons are left out, and whether the crystal can be so doped or so heated isn't calculated.", "The remaining notes are on the crystal's structure and ground state.", "r²SCAN+rVV10 puts Cu's and Ag's filled d levels too high, so such a compound's gap is typically 0.6 to 1.1 eV too narrow, and can close.", "With spin–orbit coupling a gap in r²SCAN+rVV10 is usually too narrow, so it needn't be nearer the real one than the gap without."], "caution": "Some of these results are doubtful; see the notes after them.", "values": {"net_doping_per_cm3": [1e+18, 1e+19, 1e+20, 1e+21], "seebeck_coefficient_microvolt_per_K": {"300 K": [-187, -332, -162, -61], "600 K": [30, -119, -250, -114], "900 K": [25, -16, -237, -153]}, "seebeck_coefficient_with_scattering_by_density_of_states_microvolt_per_K": {"300 K": [277, -171, -104, -20], "600 K": [161, 178, -53, -50], "900 K": [118, 126, 112, -68]}, "seebeck_coefficient_by_axis_microvolt_per_K": {"a": {"300 K": [-163, -333, -164, -64], "600 K": [39, -109, -254, -120], "900 K": [20, -20, -242, -160]}, "c": {"300 K": [-300, -327, -152, -42], "600 K": [-27, -175, -228, -76], "900 K": [55, 9, -206, -103]}}, "conductivity_over_relaxation_time_1e18_per_ohm_m_s": {"300 K": [0.096, 0.51, 4.7, 38], "600 K": [1.1, 1.0, 4.3, 36], "900 K": [3.1, 2.9, 4.6, 34]}, "conductivity_over_relaxation_time_by_axis_1e18_per_ohm_m_s": {"a": {"300 K": [0.12, 0.6, 5.7, 48], "600 K": [1.4, 1.3, 5.3, 47], "900 K": [3.9, 3.8, 5.9, 45]}, "c": {"300 K": [0.05, 0.31, 2.8, 18], "600 K": [0.44, 0.48, 2.3, 15], "900 K": [1.3, 1.3, 2.1, 13]}}, "undoped_seebeck_coefficient_microvolt_per_K": {"300 K": 105, "600 K": 44, "900 K": 29}, "undoped_seebeck_coefficient_with_scattering_by_density_of_states_microvolt_per_K": {"300 K": 272, "600 K": 158, "900 K": 117}, "undoped_seebeck_coefficient_by_axis_microvolt_per_K": {"a": {"300 K": 124, "600 K": 53, "900 K": 24}, "c": {"300 K": -19, "600 K": -9, "900 K": 60}}, "undoped_conductivity_over_relaxation_time_1e18_per_ohm_m_s": {"300 K": 0.1, "600 K": 1.1, "900 K": 3.1}, "undoped_conductivity_over_relaxation_time_by_axis_1e18_per_ohm_m_s": {"a": {"300 K": 0.13, "600 K": 1.4, "900 K": 3.9}, "c": {"300 K": 0.042, "600 K": 0.44, "900 K": 1.3}}, "undoped_carriers_of_each_sign_per_cm3": {"300 K": 5.2e+17, "600 K": 6.7e+18, "900 K": 2.3e+19}, "fermi_level_above_the_conduction_band_bottom_eV": {"300 K": [-0.09, -0.03, 0.04, 0.2], "600 K": [-0.15, -0.12, -0.01, 0.18], "900 K": [-0.2, -0.18, -0.07, 0.15]}, "conductivity_mass_in_electron_masses": {"300 K": [0.56, 0.56, 0.59, 0.75], "600 K": [0.65, 0.65, 0.67, 0.78], "900 K": [0.73, 0.73, 0.74, 0.82]}, "seebeck_mass_in_electron_masses": {"300 K": [1.4, 1.4, 1.5, 2.1], "600 K": [1.7, 1.7, 1.7, 2.1], "900 K": [1.9, 1.9, 1.9, 2.1]}, "highest_power_factor_over_relaxation_time_1e10_W_per_m_K2_s": {"300 K": 14, "600 K": 47, "900 K": 80}, "doping_at_that_power_factor_per_cm3": {"300 K": 1e+21, "600 K": 1e+21, "900 K": 1e+21}, "seebeck_coefficient_at_that_power_factor_microvolt_per_K": {"300 K": -61, "600 K": -114, "900 K": -153}, "with_a_coefficient_of_at_least_100_microvolt_per_K": {"highest_power_factor_over_relaxation_time_1e10_W_per_m_K2_s": {"300 K": 13}, "doping_at_that_power_factor_per_cm3": {"300 K": 3e+20}, "seebeck_coefficient_at_that_power_factor_microvolt_per_K": {"300 K": -103}}, "gap_of_these_bands_eV": 0.15}, "structure": {"cell": {"a": 4.185, "c": 6.857}, "sites": [["Ag", "1a", 0, 0, 0], ["Sc", "1b", 0, 0, 0.5], ["Te", "2d", "1/3", "2/3", 0.2563]], "relaxed_in": "r²SCAN+rVV10", "starting_structure": "a calculated one from the Alexandria database"}, "ground_state": {"method": "r²SCAN+rVV10", "program": "dft", "energy_above_hull_meV_per_atom": 4, "magnetic_order": "none"}, "notes_on_the_results": {"notes": ["The undoped crystal's own electrons and holes change the coefficient by 10 μV/K or more up to 10¹⁸ per cm³ at 300 K, up to 10²⁰ at 600 K and up to 10²⁰ at 900 K, and the second set's often at heavier doping and lower temperature too. Those values, of which some even have their sign reversed, hang on the gap, and on giving electrons and holes the same relaxation time. r²SCAN usually makes a gap too narrow. HSE06 gives these bands a gap of 0.52 eV.", "The bands have a gap of 0.15 eV, against a gap of 0.41 eV without spin–orbit coupling.", "Within 0.3 eV of their bottom, the conduction bands have minima at L (3 valleys). Valleys with a barrier of under 15 meV between them count as one.", "The highest power factor is sought among the dopings of 10¹⁷ to 10²¹ per cm³ that give the coefficient the carriers' own sign, and leave the Fermi level within 0.5 eV of the gap. At 300, 600 and 900 K it is still rising at one of those limits. At 300 K its coefficient is under 100 μV/K in size, so the carriers' own conduction of heat would leave a poor thermoelectric."]}, "run_times": {"this_property": ["r²SCAN single point, 2 runs (4 atoms): 6 s (144 k-points) and 7 s (450 k-points) on 4 vCPUs (AMD EPYC).", "r²SCAN single point with band energies, 3 runs (4 atoms, 288 k-points): from 6 s (bands at 15 k-points) to 11 s (bands at 174 k-points) on 4 vCPUs (AMD EPYC), summing to 24 s.", "r²SCAN+SOC single point with band energies, 3 runs (4 atoms, 240 k-points): from 6 s (bands at 56 k-points) to 11 s (bands at 116 k-points) on 16 vCPUs (AMD EPYC), summing to 26 s.", "BoltzTraP2, band interpolation and Boltzmann transport (4 atoms, 5 bands, 193 irreducible k-points): 7 s on 4 vCPUs (AMD EPYC).", "BoltzTraP2, band interpolation and search for valleys (4 atoms, 5 bands, 193 irreducible k-points): 4 s on 4 vCPUs (AMD EPYC).", "Together these used 10 vCPU-minutes."]}}